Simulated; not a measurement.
{"formula": "FeSi4P4", "space_group": "P1", "property": "point defect", "of": {"defect": "Si vacancy", "site": ["Si", "1a", 0.8473, 0.9715, 0.6973]}, "method": {"name": "HSE06 supercell at one k-point, with the atoms held where r²SCAN left them after a search in PBEsol, and corrected for its size", "program": "VASP 6.6.1, with our DFT code for the band gap and the permittivities, and pydefect 0.10.1 for the correction"}, "notes": ["Each charge's spin was chosen at a k-point that splits degenerate levels, and in PBEsol unless another came close there, so a higher one may be the true one.", "The remaining notes are on the crystal's structure and ground state.", "The gap in r²SCAN is typically 20 to 30% too narrow, by our tests."], "caution": "Some of these results are doubtful; see the notes after them.", "values": {"host_band_gap_eV": 1.87, "further_charges_may_be_stable": true}, "structure": {"cell": {"a": 4.873, "b": 5.545, "c": 6.06, "alpha": 85.34, "beta": 68.37, "gamma": 70.39}, "sites": [["Fe", "1a", 0, 0, 0], ["Si", "1a", 0.2385, 0.3382, 0.431], ["Si", "1a", 0.3458, 0.5999, 0.8853], ["Si", "1a", 0.681, 0.7771, 0.2165], ["Si", "1a", 0.8473, 0.9715, 0.6973], ["P", "1a", 0.1568, 0.0112, 0.3092], ["P", "1a", 0.3296, 0.2194, 0.7686], ["P", "1a", 0.6341, 0.3998, 0.1177], ["P", "1a", 0.7637, 0.6423, 0.5646]], "relaxed_in": "r²SCAN", "starting_structure": "a calculated one from the Materials Project"}, "ground_state": {"method": "r²SCAN", "program": "our DFT code", "energy_above_hull_meV_per_atom": 0, "magnetic_order": "none"}, "notes_on_the_results": {"notes": ["Charges from +2 to −4 were calculated, in a supercell of 63 atoms whose images lie 9.5 Å apart. There, at one mean-value k-point, away from Γ, VASP relaxed 24 defect structures with PBEsol, and then, with r²SCAN, the best at each charge that the defect held. A relaxation stops, often at its first step in the second functional, once it is predicted to gain under 4 meV more in the first or 8 meV in the second, and that gain is counted. One that runs out of steps may have up to 50 meV left. The size correction (after Kumagai and Oba) uses a static permittivity of 16.7 to 20.0 by axis. Of three sites it is on the one that is lowest at a charge of 0, by 0.08 and 0.13 eV in PBEsol. Its other charges were started only there, and on another site its levels may differ. Of the four sites that Si has, only three were calculated.", "VASP then ran HSE06 on five of the defect's structures and on the perfect cell, with the atoms held. Those are the states that were stable in r²SCAN or might become so, and the hybrid hasn't tested any other charge. The valence-band top is the perfect cell's highest level, moved by r²SCAN's step from its k-point to the true top, and the gap of 1.9 eV is HSE06's by our DFT code.", "As the Fermi level rises through the gap, the defect's charge goes from +1 to 0, then −1, then −2, then −3. (+1/0) lies 0.95 eV above the valence-band top and 0.92 eV below the conduction-band bottom. (0/−1) lies 1.25 eV above the valence-band top and 0.62 eV below the conduction-band bottom. (−1/−2) lies 1.40 eV above the valence-band top and 0.47 eV below the conduction-band bottom. (−2/−3) lies 1.73 eV above the valence-band top and 0.14 eV below the conduction-band bottom.", "Counting from the valence-band top, the study from r²SCAN's energies, in the same gap, has (+1/0) at 0.72 eV; (0/−1) at 1.25 eV; (−1/−2) at 1.47 eV; (−2/−3) at 1.81 eV. Not all of that study's levels are settled.", "At a charge of 0, its nearest Fe (at first 2.25 Å away) moves about 0.15 Å outwards, and its 3 nearest P (at first 2.26 to 2.32 Å away) move by up to 0.5 Å inwards, and two P have formed a bond of 2.51 Å. At a charge of −1, with one unpaired electron and 82% of the atoms' spin on one Fe, its nearest Fe (at first 2.25 Å away) moves about 0.15 Å outwards, and its 3 nearest P (at first 2.26 to 2.32 Å away) move by up to 0.5 Å inwards, and two P have formed a bond of 2.52 Å. At a charge of +1, with one unpaired electron and 76% of the atoms' spin on two Fe, its nearest Fe (at first 2.25 Å away) moves about 0.1 Å outwards, and its 3 nearest P (at first 2.26 to 2.32 Å away) move by up to 0.1 Å outwards and 0.4 Å inwards. At a charge of −2, with two unpaired electrons and 53% of the atoms' spin on one Fe, its nearest Fe (at first 2.25 Å away) moves about 0.15 Å outwards, and its 3 nearest P (at first 2.26 to 2.32 Å away) move by up to 0.4 Å inwards. At a charge of −3, with one unpaired electron and 84% of the atoms' spin on one Fe, its nearest Fe (at first 2.25 Å away) moves about 0.15 Å outwards, and its 3 nearest P (at first 2.26 to 2.32 Å away) move by up to 0.3 Å inwards.", "At a charge of +1, HSE06 leaves a force of 0.8 eV/Å, net of any in the perfect cell, on an atom, so that state might gain up to some tenths of an eV by relaxing.", "This method has missed carriers that trap themselves on low-spin Co in its oxides, so it may miss one on Fe here, and a level near a band edge may in truth be deeper. That near the conduction-band bottom, and at so high a charge, (−2/−3) may not lie in the gap at all, given the error of the correction for the cell's size.", "The study in r²SCAN has these doubts, which the hybrid hasn't tested. Two or more of the vacancy's holes can bond the anions around it in many ways, and the search began from few of those. In our tests on cations' vacancies a wider one lowered some states by over 1 eV, and changed the stable charges of 25 of 38, mostly by adding a positive one low in the gap. So at the charges that hold that many holes the energy may be too high, and a stable charge or a level may be missing or wrong.", "In r²SCAN another spin lay about as low at a charge of −1. The hybrid wasn't run with that spin, so such a charge may be more stable than it seems here.", "The charge −1 is stable by only 0.07 eV, which is within this method's error, so it may not be stable at all. HSE06 may make the gap of a non-magnetic compound of Fe far too wide, as it does pyrite's by over 1 eV, so levels may lie nearer one edge or both than is given."], "on_the_method": {"known_error": "This sort of defect wasn't checked systematically, but donors' levels deeper than 0.1 eV were 0.3 eV from measured ones on average, and anion vacancies' 0.5 eV."}}, "run_times": {"this_property": ["Our DFT code, r²SCAN single point (9 atoms, 75 k-points): 10 s on 4 vCPUs (Intel Xeon 6975P-C).", "Our DFT code, HSE06 single point with band energies (9 atoms, 120 k-points, bands at 8 k-points): 3.6 min on 16 vCPUs (AMD EPYC).", "Our DFT code, r²SCAN single point with band energies (9 atoms, 150 k-points, bands at 4 k-points): 14 s on 4 vCPUs (Intel Xeon 6975P-C).", "Our DFT code, r²SCAN DFPT Γ-point phonons, permittivity and Born charges with their ground state (9 atoms, 120 k-points, further k-points of its own for the field's response): 60 s on 16 vCPUs (AMD EPYC).", "pydefect, finite-size charge corrections, 30 runs: 1 to 4 s each on 4 vCPUs, summing to 44 s.", "Its runs, timed or not, include those on the perfect crystal, and the semilocal search for the defect's structures."]}}